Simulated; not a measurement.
{"formula": "Cd2P3I", "space_group": "C2/c", "property": "phonon spectrum", "method": {"name": "harmonic phonons by finite displacements in r²SCAN", "program": "The DFT code for the forces and phonopy 4.13 for the interpolation, with our own scripts for the force constants and sums", "known_error": "In our tests of r²SCAN on insulators without moments, the highest optical frequency at Γ, without any longitudinal shift, was typically 1.3% from the measured one (91 crystals) and the entropy at 298 K 1.2% (62), with nine in ten within about 6 and 4%, but one soft polar mode was 30% too low."}, "notes": ["The force constants are from frozen waves at 6 distinct wavevectors, on a superlattice that is at least 12 Å across.", "The LO–TO splitting is from Born charges and ε∞ found by perturbation theory with r²SCAN.", "The sums over the modes are given whether or not the crystal survives to each temperature, and leave out anharmonicity and thermal expansion.", "An instability between the calculated wavevectors could be missed, as could a weak one to a uniform strain.", "The Debye temperature is that of a Debye spectrum with the same mean frequency, and can lie far from the usual one, which rests on the sound waves.", "The dispersion's lines are in the reciprocal axes of the conventional cell, and run from Γ up to the wave that doubles the primitive cell. A point with * is interpolated, which is least sure for the lowest branches, and can make a real mode imaginary. At ζ = 0 the longitudinal modes have their shift for that direction.", "Wavevectors q are in the reciprocal axes of the conventional cell.", "The values leave out spin–orbit coupling.", "The remaining notes are on the crystal's structure and ground state.", "A measured crystal that otherwise matches it is reported with a distortion to a lower symmetry, which the calculated one lacks.", "The gap in r²SCAN is typically 20 to 30% too narrow, by our tests."], "values": {"has_imaginary_modes": false, "highest_frequency_cm-1": 463, "optical_frequencies_at_gamma_cm-1": [38, 44, 53, 53, 59, 64, 68, 74, 75, 85, 92, 92, 98, 98, 101, 120, 173, 179, 205, 220, 257, 269, 294, 299, 311, 320, 346, 429, 430, 438, 440, 461, 461], "frequencies_at_zone_boundary_cm-1": {"q = (0, 0, 1/2)": [36, 36, 44, 44, 49, 49, 64, 64, 66, 66, 73, 73, 85, 85, 91, 91, 99, 99, 152, 152, 188, 188, 245, 245, 277, 277, 305, 305, 336, 336, 433, 433, 436, 436, 461, 461], "q = (1, 0, 0)": [36, 48, 53, 58, 58, 63, 68, 76, 77, 86, 90, 93, 95, 96, 100, 105, 115, 120, 139, 168, 175, 200, 200, 242, 250, 280, 308, 321, 332, 350, 429, 432, 438, 445, 460, 462], "q = (1/2, 1/2, 0)": [38, 41, 43, 47, 51, 56, 59, 68, 76, 77, 84, 87, 90, 96, 96, 101, 103, 122, 124, 170, 182, 202, 208, 252, 258, 289, 300, 321, 325, 349, 428, 430, 438, 443, 461, 462], "q = (1/2, 1/2, 1/2)": [44, 44, 47, 49, 59, 60, 60, 64, 76, 78, 80, 80, 91, 92, 100, 102, 110, 111, 148, 152, 181, 189, 232, 235, 270, 274, 306, 317, 337, 341, 433, 433, 435, 438, 461, 461], "q = (1, 0, 1/2)": [44, 44, 58, 58, 60, 60, 64, 64, 85, 85, 90, 90, 95, 95, 109, 109, 116, 116, 153, 153, 178, 178, 227, 227, 264, 264, 317, 317, 341, 341, 434, 434, 437, 437, 461, 461]}, "dispersion_cm-1": {"(ζ, 0, 0)": {"ζ = 0": [0, 0, 0, 38, 45, 53, 53, 62, 64, 68, 75, 75, 85, 92, 98, 98, 101, 111, 120, 173, 188, 205, 220, 258, 269, 294, 302, 311, 320, 346, 429, 430, 437, 440, 461, 461], "ζ = 1/2*": [34, 44, 45, 51, 56, 59, 60, 67, 74, 74, 83, 91, 91, 94, 95, 104, 105, 106, 121, 172, 185, 203, 210, 249, 260, 285, 306, 319, 326, 348, 429, 430, 437, 443, 461, 462], "ζ = 1": [36, 48, 53, 58, 58, 63, 68, 76, 77, 86, 90, 93, 95, 96, 100, 105, 115, 120, 139, 168, 175, 200, 200, 242, 250, 280, 308, 321, 332, 350, 429, 432, 438, 445, 460, 462]}, "(0, ζ, 0)": {"ζ = 0": [0, 0, 0, 38, 44, 53, 53, 59, 64, 71, 75, 75, 85, 92, 92, 98, 101, 115, 120, 177, 179, 205, 225, 257, 269, 294, 299, 313, 320, 346, 429, 430, 438, 440, 461, 461], "ζ = 1/2*": [32, 40, 42, 51, 56, 58, 66, 70, 71, 76, 82, 83, 90, 94, 96, 101, 107, 113, 122, 177, 178, 201, 212, 251, 259, 285, 304, 318, 327, 348, 429, 431, 438, 443, 461, 461], "ζ = 1": [36, 48, 53, 58, 58, 63, 68, 76, 77, 86, 90, 93, 95, 96, 100, 105, 115, 120, 139, 168, 175, 200, 200, 242, 250, 280, 308, 321, 332, 350, 429, 432, 438, 445, 460, 462]}, "(0, 0, ζ)": {"ζ = 0": [0, 0, 0, 38, 53, 53, 54, 59, 64, 68, 75, 75, 85, 92, 93, 98, 98, 101, 128, 173, 183, 205, 220, 264, 269, 294, 299, 311, 320, 346, 430, 430, 437, 440, 461, 461], "ζ = 1/4*": [22, 25, 38, 39, 51, 52, 54, 60, 67, 69, 72, 74, 86, 90, 91, 95, 98, 100, 134, 168, 184, 196, 229, 259, 269, 288, 302, 308, 327, 344, 430, 433, 437, 438, 461, 461], "ζ = 1/2": [36, 36, 44, 44, 49, 49, 64, 64, 66, 66, 73, 73, 85, 85, 91, 91, 99, 99, 152, 152, 188, 188, 245, 245, 277, 277, 305, 305, 336, 336, 433, 433, 436, 436, 461, 461]}}, "density_of_states": {"bin_width_cm-1": 25, "percent_of_modes": [0, 9, 16, 17, 9, 2, 3, 5, 2, 3, 4, 2, 6, 5, 0, 0, 0, 11, 6]}, "mean_frequency_cm-1": 194, "mean_frequency_by_element_cm-1": {"Cd": 89, "P": 304, "I": 74}, "debye_temperature_of_the_mean_frequency_K": 372, "widest_gap_cm-1": 78, "branch_groups": [{"branches": 30, "range_cm-1": [0, 350], "kinetic_energy_percent": {"P": 40, "Cd": 40, "I": 20}}, {"branches": 4, "range_cm-1": [428, 445], "kinetic_energy_percent": {"P": 100}}, {"branches": 2, "range_cm-1": [460, 463], "kinetic_energy_percent": {"P": 100}}], "zero_point_energy_meV_per_atom": 36.0, "vibrational_free_energy_meV_per_atom": {"50 K": 35, "100 K": 30, "200 K": 8, "298 K": -24, "600 K": -163, "1000 K": -407}, "vibrational_entropy_J_per_K_mol_atoms": {"50 K": 6.1, "100 K": 14.5, "200 K": 26.8, "298 K": 35.4, "600 K": 51.9, "1000 K": 64.4}, "isochoric_heat_capacity_J_per_K_mol_atoms": {"50 K": 9.3, "100 K": 14.9, "200 K": 20.4, "298 K": 22.5, "600 K": 24.3, "1000 K": 24.7}, "isochoric_specific_heat_at_298_K_J_per_g_K": 0.304, "mean_on_site_force_constant_N_per_m": {"Cd": 70, "P": 195, "I": 47}, "rms_displacement_along_one_axis_at_298_K_Å": {"Cd": 0.121, "P": 0.091, "I": 0.129}, "rms_displacement_along_one_axis_at_0_K_Å": {"Cd": 0.046, "P": 0.049, "I": 0.046}, "rms_displacement_by_axis_at_298_K_Å": {"Cd": {"a": 0.116, "b": 0.117, "c": 0.129}, "P": {"a": 0.093, "b": 0.09, "c": 0.089}, "I": {"a": 0.108, "b": 0.098, "c": 0.168}}}, "structure": {"cell": {"a": 8.319, "b": 9.355, "c": 7.582, "beta": 99.58}, "sites": [["Cd", "8f", 0.2485, 0.1424, 0.2205], ["P", "4e", 0, 0.305, 0.25], ["P", "8f", 0.1106, 0.4545, 0.4612], ["I", "4e", 0, 0.8788, 0.25]], "relaxed_in": "r²SCAN", "starting_structure": "a calculated one from the Materials Project"}, "ground_state": {"method": "r²SCAN", "program": "dft", "energy_above_hull_meV_per_atom": 4, "magnetic_order": "none"}, "notes_on_the_results": {"notes": ["The optical frequencies at Γ are without the shift of the longitudinal modes, which takes none above the highest.", "The zone's boundary is listed only where a wave doubles the cell. The softest mode there has 68% of its kinetic energy on Cd and 27% on I. Cd moves furthest."]}, "run_times": {"this_property": ["r²SCAN single point (12 atoms, 96 k-points): 20 s on 4 vCPUs (AMD EPYC).", "r²SCAN single point, 84 runs: from 8 s (12 atoms, 96 k-points) to 34 s (24 atoms, 48 k-points) on 16 vCPUs (AMD EPYC), summing to 30 min.", "r²SCAN DFPT permittivity and Born charges with their ground state (12 atoms, 60 k-points, further k-points of its own for the field's response): 39 s on 16 vCPUs (AMD EPYC).", "phonopy, phonon spectrum and thermal properties from given force constants (12 atoms): 3 s on 4 vCPUs (AMD EPYC).", "phonopy, phonon density of states from given force constants (12 atoms): 2 s on 4 vCPUs (AMD EPYC).", "phonopy, phonon dispersion from given force constants (12 atoms): 2 s on 4 vCPUs (AMD EPYC).", "Together these used 8.2 vCPU-hours."]}}